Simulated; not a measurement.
{"formula": "La2Au3Ge", "space_group": "Fmmm", "property": "electric field gradients and quadrupole couplings", "method": {"name": "r²SCAN", "program": "dft", "known_error": "These runs use's own PAW data, which differ from the ground state's."}, "notes": ["The gradients are for atoms at rest. Vzz is the tensor's principal value of largest size. A coupling is the size of eQVzz/h, for the isotope's tabulated quadrupole moment Q (Stone, IAEA, INDC(NDS)-0833, 2021). A site's number counts its element's sites in the structure's order.", "Spin–orbit coupling is left out, which can move the gradients at and beside Au. In our tests it moved some heavy elements' by next to nothing, and Bi's in Bi₂Se₃ by over half."], "caution": "Some of these results are doubtful; see the notes after them.", "structure": {"cell": {"a": 7.774, "b": 9.267, "c": 16.074}, "sites": [["La", "8f", 0.25, 0.25, 0.25], ["La", "8g", 0.2368, 0, 0], ["Au", "8i", 0, 0, 0.1725], ["Au", "16m", 0, 0.2412, 0.4143], ["Ge", "8i", 0, 0, 0.3353]], "relaxed_in": "r²SCAN", "starting_structure": "a calculated one from the Alexandria database"}, "values": {"sites": {"La1": {"Vzz_1e21_V_per_m2": -1.41, "asymmetry": 0.68, "isotope": "139La", "quadrupole_coupling_size_MHz": 7.02, "highest_NQR_line_MHz": 1.43}, "La2": {"Vzz_1e21_V_per_m2": -3.15, "asymmetry": 0.43, "isotope": "139La", "quadrupole_coupling_size_MHz": 15.7, "highest_NQR_line_MHz": 3.3}, "Au1": {"Vzz_1e21_V_per_m2": 40.1, "asymmetry": 0.28, "Vzz_axis": "along a", "isotope": "197Au", "quadrupole_coupling_size_MHz": 530, "highest_NQR_line_MHz": 269}, "Au2": {"Vzz_1e21_V_per_m2": 43.0, "asymmetry": 0.3, "Vzz_axis": "along a", "isotope": "197Au", "quadrupole_coupling_size_MHz": 569, "highest_NQR_line_MHz": 288}, "Ge": {"Vzz_1e21_V_per_m2": -2.38, "asymmetry": 0.2, "isotope": "73Ge", "quadrupole_coupling_size_MHz": 11.3, "highest_NQR_line_MHz": 1.87}}}, "ground_state": {"method": "r²SCAN", "program": "dft", "energy_above_hull_meV_per_atom": 18, "magnetic_order": "none"}, "notes_on_the_results": {"notes": ["By Löwdin's projections in the DFT code, Au1's d orbitals hold 9.61 electrons, and dxy + dx²−y² − (dxz + dyz)/2 − dz² is −0.04, with z along the axis of Vzz; Au2's d orbitals hold 9.61 electrons, and dxy + dx²−y² − (dxz + dyz)/2 − dz² is −0.03, with z along the axis of Vzz. These counts move charge from anions to cations, so they compare only between sites with like neighbours, and to about 0.03 electron. A positive imbalance makes Vzz more positive, but uneven p orbitals, which aren't counted, often outweigh it.", "The gradient at Au1 and Au2 is less sure than the known error says. Those of linear gold(I) were 11 to 38% too small, and those of square-planar gold(III) up to 1.9 mm/s off, most of all where the measured one is near zero.", "At La1, La2 and Ge, a coarser mesh of k-points may change the gradient by up to a quarter, or by 0.04 × 10²¹ V/m² where it is small."]}, "run_times": {"this_property": ["r²SCAN single point with electric field gradients (12 atoms, 720 k-points): 2.3 min on 4 vCPUs (Intel Xeon).", "r²SCAN single point with electric field gradients on a coarser k-mesh as a check (12 atoms, 297 k-points): 65 s on 4 vCPUs (Intel Xeon).", "r²SCAN single point (12 atoms, 297 k-points): 51 s on 4 vCPUs (AMD EPYC).", "Together these used 17 vCPU-minutes."]}}